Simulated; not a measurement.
{"formula": "Li3CeBi2Se6", "space_group": "C2/m", "property": "Bader charges", "method": {"name": "r²SCAN, with Bader's analysis of the density", "program": "our DFT code", "known_error": "In our tests on over 100 crystals, our DFT code's and VASP's mean charges of an element differed by 0.01 e in the median, and by about 0.3 e at most, in perchlorates, where our DFT code's match a calculation with all the electrons."}, "notes": ["A Bader charge is not an oxidation state: in a salt it's usually smaller, and in an alloy it also counts how the atoms share the space.", "Our own script averages the atoms' charges, and gives any maximum of the density on a bond between two like atoms of a non-metal or metalloid to those atoms.", "The values leave out spin–orbit coupling.", "The remaining notes are on the crystal's structure and ground state.", "r²SCAN leaves the 4f electron of trivalent Ce at the Fermi level, which can make an insulator a metal. A partly filled 4f shell has several states in r²SCAN, and a calculation can end in one that is up to 0.1 eV per atom above the lowest.", "The ground state leaves out spin–orbit coupling, which may narrow or close its gap.", "r²SCAN can choose the wrong magnetic order, or give one to a crystal that really has none."], "caution": "The crystal's structure or ground state is in some doubt; see the notes after the results.", "structure": {"cell": {"a": 7.206, "b": 12.516, "c": 6.995, "beta": 109.61}, "sites": [["Li", "2a", 0, 0, 0], ["Li", "4g", 0, 0.3176, 0], ["Ce", "2d", 0, 0.5, 0.5], ["Bi", "4h", 0, 0.165, 0.5], ["Se", "4i", 0.2469, 0, 0.7619], ["Se", "8j", 0.2463, 0.1684, 0.2394]], "relaxed_in": "r²SCAN", "starting_structure": "a calculated one from the Alexandria database"}, "values": {"mean_charges_e": {"Li": 0.91, "Ce": 1.8, "Bi": 1.17, "Se": -1.15}, "mean_basin_volumes_Å3": {"Li": 4.2, "Ce": 21.2, "Bi": 23.2, "Se": 36.1}}, "ground_state": {"method": "r²SCAN", "program": "our DFT code", "energy_above_hull_meV_per_atom": 0, "magnetic_order": "ferromagnetic", "kind_of_order_is_decided_in_this_method": false}, "notes_on_the_results": {"notes": ["The remaining notes are on the crystal's structure and ground state.", "The magnetic order is undecided, since the lowest states are too close to rank with confidence.", "The gap depends on the order: in r²SCAN and on the same k-points, another state, with opposed spins and no net moment, has a gap that is 0.06 eV wider.", "Beside the open 4f shell of trivalent Ce, the gap in r²SCAN usually opens at the 4f levels, and one of this size was typically a third of HSE06's in our tests."]}, "run_times": {"this_property": ["Our DFT code, r²SCAN single point with Bader charges (12 atoms, 192 k-points, spin-polarised): 2.7 min on 16 vCPUs (Intel Xeon)."]}}